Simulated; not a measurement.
{"formula": "Sr2Ca5Sn3N2", "space_group": "Cmmm", "property": "optical response and colour of a metal", "method": {"name": "r²SCAN", "program": "dft", "known_error": "In our tests on 21 metals, its reflectance near 633 nm missed the measured one by 4 percentage points in the median, but by 19 to 28 in copper, TiN and AuAl₂, and in an earlier test by 38 in VN."}, "notes": ["The spectrum is that of independent particles, without local fields or spin–orbit coupling. The free electrons' damping isn't calculated, but taken as 0.1 eV. The transitions between bands are smeared by 0.1 eV, and their lifetimes, which would smooth peaks and dips, are left out.", "A reflectance is a flat surface's at normal incidence, and the colour is that of its mirror reflection in daylight. They and ε are means over polarisations. The film is free-standing and has that mean ε, and the sunlight is AM1.5G. The sphere is far smaller than the wavelength, and a value for a range is a mean over photon energy. The dip is the lowest clear local minimum from 390 to 750 nm, and its place is only rough."], "caution": "Some of these results are doubtful; see the notes after them.", "structure": {"cell": {"a": 4.877, "b": 24.128, "c": 5.194}, "sites": [["Sr", "4i", 0, 0.4017, 0], ["Ca", "2c", 0.5, 0, 0.5], ["Ca", "4j", 0, 0.0972, 0.5], ["Ca", "4j", 0, 0.302, 0.5], ["Sn", "2a", 0, 0, 0], ["Sn", "4i", 0, 0.21, 0], ["N", "4j", 0, 0.3954, 0.5]], "relaxed_in": "r²SCAN", "starting_structure": "a calculated one from the Open Quantum Materials Database"}, "values": {"unscreened_plasma_energy_of_free_electrons_eV": null, "polarisation_of_plasmon_and_onset": "none, as they are those of the mean ε", "lowest_plasmon_eV": null, "interband_onset_eV": null, "reflectance_percent": {"450 nm": 37, "550 nm": 40, "633 nm": 35, "650 nm": 35}, "permittivity_at_633_nm": {"ε1": 9.3, "ε2": 8.6}, "dip_in_reflectance": {"wavelength_nm": 650, "reflectance_percent": 35}, "interband_ε2": {"0.5 eV": 7.7, "0.75 eV": 6.1, "1 eV": 5.7, "1.25 eV": 7.5, "1.5 eV": 11, "2 eV": 9.0, "3 eV": 11, "5 eV": 4.8}, "colour_CIELAB": {"L*": 69, "a*": -4, "b*": 2, "C*": 5}, "sunlight_absorbed_by_an_opaque_piece_percent": 62, "daylight_through_a_10_nm_film_percent": 35, "width_of_hyperbolic_range_eV": 0.0, "absorption_of_a_small_sphere_in_water_um2_per_um3": {"400 to 700 nm": 12, "700 to 1350 nm": 3.3}, "mean_interband_ε2_from_800_to_2500_nm": 7.1}, "ground_state": {"method": "r²SCAN", "program": "dft", "energy_above_hull_meV_per_atom": 10, "magnetic_order": "none"}, "notes_on_the_results": {"notes": ["In this method it is a semimetal, whose few free carriers depend on how the Fermi level is smeared. Their plasma energy comes out about 1.3 eV (1.8 along a, 0.4 along b and 1.3 along c), which is too rough to count as a value, and the plasmon gets none either.", "Up to 8 eV, the mean ε₂ of the transitions between bands has local peaks of 14 at 1.6 eV, 13 at 2.4 eV and 15 at 3.2 eV. It is already over 1 at 0.3 eV, the lowest energy that is looked at, so no onset is given.", "Between 0.5 and 5 eV, a small sphere of it in water absorbs with its most prominent peak at 1.84 eV, where its cross-section for each volume is 9.4 μm² per μm³ and ε is 2.8 + 11i for the polarisation that absorbs most. By 5 eV that cross-section has risen further, to 112. The sphere's plasmon needs ε₁ near −3.5 and a small ε₂.", "From 3.36 eV to 4.17 eV, ε₁ is negative for one polarisation and positive for another, and that is the widest of several such stretches. But to count as hyperbolic it has to be larger in size than ε₂ in both, and no such range is 0.05 eV wide. Within that stretch it comes nearest at 3.56 eV, where ε is −2.8 + 10i along a, 4.5 + 15i along b and 0.73 + 11i along c.", "The remaining notes are on the crystal's structure and ground state.", "The ground state's bands, in r²SCAN, touch or overlap only slightly, and that functional can close a real gap."]}, "run_times": {"this_property": ["r²SCAN single point with independent-particle optics (12 atoms, 243 k-points, 182 bands, k·p interpolation between the k-points): 2.4 min on 4 vCPUs (AMD EPYC)."]}}